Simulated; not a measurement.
{"formula": "HfSnO4", "space_group": "Cmmm", "property": "point defect", "of": {"defect": "interstitial H"}, "method": {"name": "HSE06 supercell at one k-point, with the atoms held where r²SCAN left them after a search in PBEsol, and corrected for its size", "program": "VASP 6.6.1, with our DFT code for the band gap and the permittivities, and pydefect 0.10.1 for the correction", "known_error": "Hydrogen's levels were 0.09 eV from measured ones on average in eight semiconductors, though in wide gaps it came out deep where a shallow state is also seen."}, "notes": ["Charges from +1 to −1 were calculated, in a supercell of 72 atoms whose images lie 9.6 Å apart. There, at one mean-value k-point, away from Γ, VASP relaxed twelve defect structures with PBEsol, and then, with r²SCAN, the best at each charge that the defect held. A relaxation stops, often at its first step in the second functional, once it is predicted to gain under 4 meV more in the first or 8 meV in the second, and that gain is counted. One that runs out of steps may have up to 50 meV left. The size correction (after Kumagai and Oba) uses a static permittivity of 14.2 to 17.7 by axis.", "VASP then ran HSE06 on three of the defect's structures and on the perfect cell, with the atoms held. Those are the states that were stable in r²SCAN or might become so, and the hybrid hasn't tested any other charge. The valence-band top is the perfect cell's highest level, moved by r²SCAN's step from its k-point to the true top, and the gap of 4.1 eV is HSE06's by our DFT code. These values leave out spin–orbit coupling, which hardly changes the ground state's gap.", "Only its likeliest places were calculated, so a lower one may have been missed. Only the nearest neighbours are listed, so longer bonds may be left out.", "The remaining notes are on the crystal's structure and ground state.", "The gap in r²SCAN is typically 20 to 30% too narrow, by our tests."], "caution": "Some of these results are doubtful; see the notes after them.", "values": {"host_band_gap_eV": 4.12, "stable_charges": [1, 0], "transition_levels": [{"charges": "+1/0", "above_valence_band_eV": 4.1, "below_conduction_band_eV": 0.02, "kind": "shallow donor"}]}, "structure": {"cell": {"a": 6.779, "b": 6.831, "c": 3.201}, "sites": [["Hf", "2a", 0, 0, 0], ["Sn", "2c", 0.5, 0, 0.5], ["O", "4h", 0.1957, 0, 0.5], ["O", "4i", 0, 0.3062, 0]], "relaxed_in": "r²SCAN", "starting_structure": "a calculated one, made by putting other elements into a structure from the Materials Project or the Crystallography Open Database and relaxing it with the learned potential PET-OMat"}, "ground_state": {"method": "r²SCAN", "program": "our DFT code", "energy_above_hull_meV_per_atom": 26, "magnetic_order": "none"}, "notes_on_the_results": {"notes": ["As the Fermi level rises through the gap, the defect's charge goes from +1 to 0. (+1/0) is shallow: no deeper state of its electron was found, and a hydrogen-like model with a calculated band mass of 0.37 free-electron masses binds it by roughly 0.019 eV. No negative state was found to be stable in the gap.", "Counting from the valence-band top, the study from r²SCAN's energies, in the same gap, has (+1/0) shallow, about 0.019 eV from the conduction-band bottom by a hydrogen-like model.", "At a charge of +1, it has 1 O at 0.99 Å.", "These further numbers aren't settled. Another state at a charge of 0 isn't counted, since some of the charge is in a band. If it is counted, then by HSE06's own states, at +1 and 0, (+1/0) lies 0.25 eV inside the conduction band. The energy of so spread an electron depends on the cell. At its one k-point, the perfect crystal's lowest empty level lies 0.54 eV above the conduction-band bottom, and the electron gains up to 0.15 eV by exchange with itself.", "A shallow level's depth isn't the hybrid's own, since the model takes its mass and permittivity from the study in r²SCAN. HSE06 often makes so wide a gap too narrow, by a few tenths of an eV or, in the widest, by over 2 eV, so levels may lie further from one edge or both than is given, and one just inside the true gap may be missed."]}, "run_times": {"this_property": ["Our DFT code, r²SCAN single point (6 atoms, 128 k-points): 15 s on 4 vCPUs (AMD EPYC 7R43).", "Our DFT code, HSE06 single point (6 atoms, 64 k-points): 5 s on 16 vCPUs (AMD EPYC).", "Our DFT code, r²SCAN single point with band energies (6 atoms, 250 k-points, bands at 4 k-points): 7 s on 4 vCPUs (Intel Xeon Platinum 8488C).", "Our DFT code, r²SCAN DFPT Γ-point phonons, permittivity and Born charges with their ground state (6 atoms, 128 k-points, further k-points of its own for the field's response): 26 s on 4 vCPUs (Intel Xeon 6975P-C).", "pydefect, finite-size charge corrections, 16 runs: 2 to 4 s each on 4 vCPUs, summing to 42 s.", "Its runs, timed or not, include those on the perfect crystal, and the semilocal search for the defect's structures."]}}